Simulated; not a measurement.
{"formula": "KCaRhH6", "space_group": "F-43m", "property": "band gap", "method": {"name": "HSE06, without phonons or spin–orbit coupling, but for the values that name the coupling", "program": "dft", "known_error": "In our tests on 13 compounds of Ru, Rh or Os without moments, to which it gave under 2.3 eV, HSE06's gap was always wider than the measured one, by 0.35 eV on average."}, "notes": ["If this gap lies between the filled and the empty d levels of Rh, excitations within that shell can absorb light far below it.", "The change that spin–orbit coupling makes to the gap is from HSE06 made self-consistent with it."], "structure": {"cell": {"a": 7.51}, "sites": [["K", "4a", 0, 0, 0], ["Ca", "4b", 0.5, 0.5, 0.5], ["Rh", "4c", 0.25, 0.25, 0.25], ["H", "24g", 0.0291, 0.25, 0.25]], "relaxed_in": "r²SCAN", "starting_structure": "a calculated one, made by putting other elements into a structure from the Materials Project or the Crystallography Open Database and relaxing it with the learned potential PET-OMat"}, "values": {"band_gap_eV": 4.26, "gap_type": "indirect", "valence_top_at": "L", "conduction_bottom_at": "X", "least_direct_gap_eV": 4.47, "least_direct_gap_at": "X", "band_gap_with_spin_orbit_eV": 4.22, "least_direct_gap_with_spin_orbit_eV": 4.43}, "ground_state": {"method": "r²SCAN", "program": "dft", "energy_above_hull_meV_per_atom": 0, "band_gap_eV": 3.34, "magnetic_order": "none"}, "run_times": {"this_property": ["HSE06 single point (9 atoms, 4×4×4 k-mesh): 7 s on 16 vCPUs (AMD EPYC).", "r²SCAN+SOC single point with band energies (9 atoms, 4×4×4 k-mesh, with a search for the band edges over many further k-points): 4 s on 16 vCPUs (AMD EPYC).", "HSE06+SOC single point (9 atoms, 4×4×4 k-mesh): 17 s on 16 vCPUs (AMD EPYC).", "Together these used 7.5 vCPU-minutes."]}}